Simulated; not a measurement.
{"formula": "AgPtF6", "space_group": "P-1", "property": "band gap", "method": {"name": "HSE06, without phonons or spin–orbit coupling", "program": "dft", "known_error": "We have no test on such magnets, and in our tests on 44 magnetic insulators of 3d metals HSE06 missed the measured gap by 0.7 eV on average."}, "notes": ["The least direct gap is taken within one spin.", "HSE06's band edges were sought on its k-mesh, at points where the ground state's bands lie at or near their edges, and where its own levels pointed to a narrower gap. So a place that symmetry doesn't fix is usually taken from those bands, and is only rough.", "HSE06 with spin–orbit coupling isn't set up here for magnets.", "Spin–orbit coupling, which is left out, may change this gap.", "Coordinates of k are in the reciprocal axes of the conventional cell.", "The remaining notes are on the crystal's structure and ground state.", "The ground state's two gaps alone don't show whether spin–orbit coupling has inverted the bands.", "r²SCAN can choose the wrong magnetic order, or give one to a crystal that really has none."], "structure": {"cell": {"a": 5.01, "b": 5.062, "c": 10.192, "alpha": 77.09, "beta": 77.51, "gamma": 60.75}, "sites": [["Ag", "1a", 0, 0, 0], ["Ag", "1h", 0.5, 0.5, 0.5], ["Pt", "2i", 0.2017, 0.2872, 0.2497], ["F", "2i", 0.0791, 0.6649, 0.8676], ["F", "2i", 0.1353, 0.4329, 0.634], ["F", "2i", 0.1519, 0.9534, 0.3623], ["F", "2i", 0.2661, 0.6234, 0.1366], ["F", "2i", 0.4665, 0.9829, 0.8657], ["F", "2i", 0.4905, 0.228, 0.3666]], "relaxed_in": "r²SCAN", "starting_structure": "a calculated one from the Materials Cloud three-dimensional crystals database, as copied in the data set Massive Atomic Diversity"}, "values": {"band_gap_eV": 1.73, "gap_type": "indirect", "valence_top_at": "near k = (0.18, 0.15, 0.57)", "conduction_bottom_at": "zone-boundary point k = (0.5, 0, 0)", "least_direct_gap_eV": 1.79, "least_direct_gap_at": "near k = (0.18, 0.15, 0.57)", "band_gap_with_spin_orbit_eV": null, "sizes_of_the_largest_moments_within_atomic_spheres_μB": {"Ag": 0.62}}, "ground_state": {"method": "r²SCAN", "program": "dft", "energy_above_hull_meV_per_atom": 0, "band_gap_eV": 0.33, "band_gap_with_spin_orbit_eV": 0.27, "magnetic_order": "ferromagnetic"}, "notes_on_the_results": {"notes": ["Both edges belong to the minority spin."]}, "run_times": {"this_property": ["HSE06 single point with band energies (16 atoms, 32 k-points, bands at 7 k-points, spin-polarised): 4.2 min on 16 vCPUs (AMD EPYC)."]}}